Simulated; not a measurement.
{"formula": "Ba3Pd3Ga8", "space_group": "Immm", "property": "plasma frequency and Fermi velocity", "method": {"name": "r²SCAN", "program": "The DFT code and BoltzTraP2 26.3.1", "known_error": "In our tests on 28 metals, its plasma frequencies missed the measured ones by 13% in the median and were mostly too high, most of all in the magnets Fe and FeSn, at 1.7 and 2.6 times the measured."}, "notes": ["BoltzTraP2 interpolated the bands from 282 irreducible k-points. The sums over the Fermi surface are at 300 K, without spin–orbit coupling. The plasma frequency is Drude's, unscreened. All electrons are taken to have one mean free path λ, which isn't calculated. Correlations that make electrons heavier are left out."], "values": {"plasma_frequency_eV": 3.17, "rms_fermi_velocity_1e5_m_per_s": 5.98, "resistivity_times_mean_free_path_1e-16_ohm_m2": 31.3, "lowest_plasma_frequency_eV": 2.69, "highest_plasma_frequency_eV": 3.51, "resistivity_times_mean_free_path_along_best_axis_1e-16_ohm_m2": 23.9, "resistivity_times_mean_free_path_along_worst_axis_1e-16_ohm_m2": 46.3}, "structure": {"cell": {"a": 4.41, "b": 11.377, "c": 12.595}, "sites": [["Ba", "2a", 0, 0, 0], ["Ba", "4i", 0, 0, 0.314], ["Pd", "2d", 0.5, 0, 0.5], ["Pd", "4h", 0, 0.2407, 0.5], ["Ga", "8l", 0, 0.293, 0.1091], ["Ga", "8l", 0, 0.3266, 0.3162]], "relaxed_in": "r²SCAN", "starting_structure": "a calculated one from the Alexandria database"}, "ground_state": {"method": "r²SCAN", "program": "dft", "energy_above_hull_meV_per_atom": 63, "magnetic_order": "none"}, "notes_on_the_results": {"notes": ["The plasma frequency is 3.51 eV along a, 3.26 along c and 2.69 along b, with a root mean square of 3.17. On their own k-mesh, these sums have 0.24 states per eV and atom at the Fermi level.", "The resistivity times λ is 23.9 × 10⁻¹⁶ Ω m² along a, 30.9 along c and 46.3 along b, with a harmonic mean of 31.3."]}, "run_times": {"this_property": ["r²SCAN single point with band energies, 5 runs (14 atoms, 160 k-points): from 8 s (bands at 54 k-points) to 22 s (bands at 121 k-points) on 16 vCPUs, summing to 84 s.", "BoltzTraP2, band interpolation and Boltzmann transport, 3 runs (14 atoms, 7 bands): from 3 s (54 irreducible k-points) to 4 s (282 irreducible k-points) on 4 vCPUs (Intel Xeon), summing to 10 s.", "Together these used 23 vCPU-minutes."]}}